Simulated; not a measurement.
{"material": "amorphous Sc₀.₈Ga₀.₂O₁.₅ on InAlAs₂", "family": "amorphous insulators on silicon, germanium and other cubic channels", "design": {"channel": "InAlAs2", "host": "Sc", "guest": "Ga", "share": 0.2, "nitrogen": 0}, "what": "one periodic stack of amorphous Sc₀.₈Ga₀.₂O₁.₅ and InAlAs₂(001), with two interfaces", "formula": "Al24Ga12In24Sc48As40O102", "method": "A stack is periodic, with two abrupt interfaces on InAlAs₂(001), and has no native oxide, interlayer, hydrogen or fixed charge. Both of the channel's faces end in Al and In. The insulator has just enough extra anions to take the electrons of the faces' cut bonds. The channel is an unstrained, ordered cell of eight atoms, and not a random alloy. The insulator was melted and quenched between the faces by the learned potential PET-MAD, with every mass set to 25 u, under restraints that keep the channel whole, its back bonds free of anions, the anions apart and the film unpolarised. Then r²SCAN relaxed it for up to about eight steps at one k-point, with the channel's inner planes held, and lined up the two sides by the potentials at their atoms. The insulator's edges are medians over 6 cells of the glass alone, which PET-MAD quenched and r²SCAN relaxed. They are from PBE0 with 1/ε∞ of exact exchange, in one snapshot of PET-MAD's zero-point and 300 K vibrations. The channel's edges are HSE06's at r²SCAN's lattice, with the valence edge raised as spin–orbit coupling raises r²SCAN's. The code is our DFT code, but for the channel's lattice and spin–orbit shift and the glass's ε∞, which are VASP's.", "check_against_measurements": {"summary": "This method failed its check, against internal photoemission from one group on 12 channels and photoemission from seven groups on silicon. Between channels, a change in the insulator's conduction edge over the channel's valence edge was 0.68 eV off (root mean square), where 0.5 was allowed and predicting no change gives 0.70. A change of insulator was 0.69 eV off for electrons, against 0.64, and 0.87 for holes, against 0.92. Without silica, both were about twice as far off as predicting no change. Against internal photoemission, the conduction edges of insulators other than silica lay 0.5 eV too low on silicon, on average, and 0.5 eV too high on germanium. Barriers for holes were 0.7 eV too high on average, and Al₂O₃'s and HfO₂'s on silicon 0.9 to 2.3 eV too high. Nine of the alloy channels weren't compared, SiGe among them. The channel's gap, which the barrier for electrons subtracts, is unchecked, as are the density, the permittivity and the bonds.", "properties": {}}, "caveats": ["The potential feels no long-range field, and it sets where the ions near the interface end up, and so the interface's dipole. Melting eight pairs again in r²SCAN moved their mean barriers by up to 0.7 eV, and the standard errors leave that out.", "A stack has a gap if r²SCAN gives it over 0.3 eV at its one k-point. The others are averaged in, and the mean is unsound if they are the majority.", "By our own rule, a cell is partly crystallised if its cations' strongest Bragg peak is over half a perfect crystal's. Glassy ones have 0.15 to 0.4 of it, and some lie between.", "The hybrid's gaps of these glasses can miss those of real films by about 2 eV either way. Silica's is 9.9 eV against a measured 8.9 (Afanas'ev and Stesmans, 2000)."], "this_stack": {"electron_barrier_ev": 1.546, "hole_barrier_ev": 2.872, "r2scan_gap_at_one_k_point_ev": 1.79}, "mean_of_all_stacks": {"electron_barrier_ev": 1.588, "hole_barrier_ev": 2.828, "percent_with_a_gap": 100.0}, "partly_crystallised": false, "strongest_bragg_peak_of_the_cations": 0.292, "mean_atom_of_the_channel_faces": {"bonds_to_insulator_anions": 2.125, "bonds_to_insulator_cations": 0.25, "bonds_along_the_face": 0.0, "share_with_under_four_bonds": 0.0}, "largest_force_left_ev_angstrom": 0.088, "quench_ps": 14.1, "structure_from_learned_potential": {"lattice_angstrom": [[11.771, 0.0, 0.0], [0.0, 11.771, 0.0], [0.0, 0.0, 31.97]], "sites_fractional": [["Al", 0.0249, 0.0008, 0.4613], ["In", 0.2383, 0.2368, 0.4578], ["Al", 0.0395, 0.5309, 0.4643], ["In", 0.2716, 0.7766, 0.4608], ["Al", 0.5017, 0.0083, 0.4562], ["In", 0.7202, 0.2176, 0.4648], ["Al", 0.4647, 0.4744, 0.4575], ["In", 0.8142, 0.7998, 0.466], ["As", 0.1082, 0.377, 0.4162], ["As", 0.3852, 0.1289, 0.4107], ["As", 0.1213, 0.8741, 0.4118], ["As", 0.3941, 0.6347, 0.4153], ["As", 0.6185, 0.3748, 0.4181], ["As", 0.8901, 0.1276, 0.4203], ["As", 0.6338, 0.8758, 0.4194], ["As", 0.8963, 0.6323, 0.4194], ["Al", 0.9967, 0.2529, 0.3699], ["In", 0.2522, 0.0022, 0.3669], ["Al", 0.0037, 0.7503, 0.3682], ["In", 0.2522, 0.503, 0.3709], ["Al", 0.5029, 0.2543, 0.3684], ["In", 0.756, 0.005, 0.3696], ["Al", 0.5115, 0.7542, 0.3699], ["In", 0.7538, 0.5048, 0.3716], ["As", 0.1142, 0.125, 0.3222], ["As", 0.3858, 0.375, 0.3222], ["As", 0.1142, 0.625, 0.3222], ["As", 0.3858, 0.875, 0.3222], ["As", 0.6142, 0.125, 0.3222], ["As", 0.8858, 0.375, 0.3222], ["As", 0.6142, 0.625, 0.3222], ["As", 0.8858, 0.875, 0.3222], ["Al", 0.0, 0.0, 0.2761], ["In", 0.25, 0.25, 0.2761], ["Al", 0.0, 0.5, 0.2761], ["In", 0.25, 0.75, 0.2761], ["Al", 0.5, 0.0, 0.2761], ["In", 0.75, 0.25, 0.2761], ["Al", 0.5, 0.5, 0.2761], ["In", 0.75, 0.75, 0.2761], ["As", 0.1142, 0.375, 0.2301], ["As", 0.3858, 0.125, 0.2301], ["As", 0.1142, 0.875, 0.2301], ["As", 0.3858, 0.625, 0.2301], ["As", 0.6142, 0.375, 0.2301], ["As", 0.8858, 0.125, 0.2301], ["As", 0.6142, 0.875, 0.2301], ["As", 0.8858, 0.625, 0.2301], ["Al", 0.0, 0.25, 0.1841], ["In", 0.25, 0.0, 0.1841], ["Al", 0.0, 0.75, 0.1841], ["In", 0.25, 0.5, 0.1841], ["Al", 0.5, 0.25, 0.1841], ["In", 0.75, 0.0, 0.1841], ["Al", 0.5, 0.75, 0.1841], ["In", 0.75, 0.5, 0.1841], ["As", 0.1142, 0.125, 0.1381], ["As", 0.3858, 0.375, 0.1381], ["As", 0.1142, 0.625, 0.1381], ["As", 0.3858, 0.875, 0.1381], ["As", 0.6142, 0.125, 0.1381], ["As", 0.8858, 0.375, 0.1381], ["As", 0.6142, 0.625, 0.1381], ["As", 0.8858, 0.875, 0.1381], ["Al", 0.0101, 0.9935, 0.0899], ["In", 0.2565, 0.2462, 0.0915], ["Al", 0.004, 0.4974, 0.0907], ["In", 0.2538, 0.7477, 0.0884], ["Al", 0.5073, 0.993, 0.0907], ["In", 0.7542, 0.2474, 0.0898], ["Al", 0.5022, 0.4981, 0.0911], ["In", 0.7546, 0.7465, 0.0923], ["As", 0.1399, 0.39, 0.045], ["As", 0.3943, 0.1193, 0.0464], ["As", 0.126, 0.8722, 0.0384], ["As", 0.3988, 0.6244, 0.0425], ["As", 0.6177, 0.3774, 0.0424], ["As", 0.9026, 0.1281, 0.0449], ["As", 0.6279, 0.8702, 0.0431], ["As", 0.8837, 0.6191, 0.0446], ["Al", 0.0438, 0.245, 0.0037], ["In", 0.2499, 0.0264, 0.9931], ["Al", 0.9976, 0.738, 0.9957], ["In", 0.3016, 0.4826, 0.9895], ["Al", 0.4934, 0.2553, 0.9992], ["In", 0.7922, 0.9736, 0.0022], ["Al", 0.5177, 0.7429, 0.9932], ["In", 0.7164, 0.5355, 0.9958], ["O", 0.2163, 0.9131, 0.6527], ["O", 0.026, 0.8985, 0.7213], ["O", 0.035, 0.0512, 0.8878], ["Sc", 0.2291, 0.8449, 0.5923], ["O", 0.222, 0.265, 0.5262], ["Sc", 0.9255, 0.1769, 0.6768], ["O", 0.7929, 0.1382, 0.8608], ["Sc", 0.7194, 0.0216, 0.64], ["O", 0.4419, 0.8427, 0.9664], ["Ga", 0.7656, 0.6095, 0.9003], ["Sc", 0.5022, 0.1241, 0.7229], ["O", 0.5719, 0.9928, 0.8893], ["O", 0.7731, 0.764, 0.9061], ["Ga", 0.5768, 0.1337, 0.5437], ["O", 0.8214, 0.9845, 0.5791], ["Sc", 0.3186, 0.8739, 0.7062], ["O", 0.9606, 0.7434, 0.7807], ["O", 0.4417, 0.4162, 0.8927], ["O", 0.409, 0.852, 0.6037], ["O", 0.6124, 0.6273, 0.6748], ["O", 0.9786, 0.4807, 0.5117], ["O", 0.5486, 0.1876, 0.955], ["O", 0.9836, 0.8314, 0.6254], ["Sc", 0.9629, 0.4407, 0.6414], ["O", 0.4256, 0.0022, 0.6893], ["O", 0.7797, 0.02, 0.9394], ["O", 0.7942, 0.1912, 0.6314], ["O", 0.1205, 0.1446, 0.9743], ["O", 0.8957, 0.3693, 0.584], ["Sc", 0.3937, 0.2198, 0.9192], ["Sc", 0.892, 0.7548, 0.8373], ["O", 0.0545, 0.5832, 0.6594], ["O", 0.8265, 0.5226, 0.9423], ["Sc", 0.4673, 0.2759, 0.6125], ["O", 0.0218, 0.1249, 0.6257], ["Sc", 0.4841, 0.6371, 0.7221], ["Sc", 0.9879, 0.4745, 0.9328], ["O", 0.1162, 0.3709, 0.6143], ["O", 0.7192, 0.7273, 0.8222], ["O", 0.6475, 0.1063, 0.6892], ["O", 0.3986, 0.7323, 0.6788], ["O", 0.6352, 0.6239, 0.7573], ["Sc", 0.4007, 0.9116, 0.914], ["Sc", 0.0698, 0.0459, 0.756], ["O", 0.8324, 0.5151, 0.759], ["Sc", 0.2447, 0.4932, 0.6081], ["O", 0.5102, 0.2009, 0.8674], ["O", 0.4541, 0.7653, 0.7624], ["O", 0.3321, 0.0646, 0.935], ["O", 0.8098, 0.7535, 0.5339], ["O", 0.86, 0.7125, 0.6945], ["O", 0.2296, 0.2841, 0.8997], ["Sc", 0.1697, 0.2365, 0.6607], ["Sc", 0.1979, 0.3108, 0.7752], ["O", 0.5831, 0.1141, 0.4823], ["Sc", 0.6874, 0.2809, 0.6711], ["Ga", 0.1669, 0.6439, 0.5338], ["O", 0.485, 0.7707, 0.8816], ["Sc", 0.765, 0.0682, 0.7394], ["Ga", 0.3774, 0.3901, 0.7017], ["Sc", 0.9223, 0.0461, 0.8356], ["O", 0.6372, 0.5563, 0.8753], ["O", 0.6253, 0.0988, 0.7717], ["O", 0.7264, 0.2223, 0.5369], ["Sc", 0.0828, 0.2052, 0.915], ["O", 0.5018, 0.2952, 0.6867], ["O", 0.8016, 0.2433, 0.7192], ["O", 0.5879, 0.6345, 0.9641], ["O", 0.1015, 0.5189, 0.8819], ["Sc", 0.633, 0.7985, 0.775], ["O", 0.7157, 0.5123, 0.552], ["Sc", 0.6828, 0.5315, 0.6245], ["Ga", 0.2879, 0.0466, 0.797], ["O", 0.7589, 0.8887, 0.7479], ["Sc", 0.5319, 0.0692, 0.8232], ["Sc", 0.3609, 0.3741, 0.5315], ["O", 0.4213, 0.4894, 0.7448], ["O", 0.3166, 0.1861, 0.6336], ["O", 0.0171, 0.1939, 0.5426], ["Sc", 0.8894, 0.8958, 0.9159], ["Sc", 0.6884, 0.8624, 0.5622], ["O", 0.2046, 0.4927, 0.5462], ["Sc", 0.6458, 0.8464, 0.8693], ["O", 0.0462, 0.3843, 0.7833], ["O", 0.5567, 0.8963, 0.8164], ["O", 0.0202, 0.7928, 0.8843], ["Ga", 0.4287, 0.4768, 0.8028], ["O", 0.8549, 0.5961, 0.6133], ["Sc", 0.1697, 0.0927, 0.542], ["Sc", 0.0467, 0.9642, 0.6597], ["O", 0.404, 0.6008, 0.8381], ["O", 0.1419, 0.0745, 0.4811], ["O", 0.6371, 0.3622, 0.6132], ["Sc", 0.156, 0.6821, 0.9098], ["Sc", 0.7532, 0.5875, 0.7118], ["O", 0.5459, 0.6067, 0.5992], ["Ga", 0.9466, 0.6935, 0.6461], ["Sc", 0.9815, 0.4556, 0.8356], ["Ga", 0.8173, 0.2898, 0.8633], ["O", 0.056, 0.6384, 0.9591], ["O", 0.9138, 0.8483, 0.9759], ["O", 0.2358, 0.9477, 0.7558], ["O", 0.0073, 0.3269, 0.9598], ["Ga", 0.5676, 0.3532, 0.8664], ["O", 0.255, 0.2993, 0.7152], ["O", 0.0608, 0.944, 0.8107], ["O", 0.913, 0.0966, 0.774], ["O", 0.2414, 0.8287, 0.9112], ["O", 0.9653, 0.3346, 0.8813], ["O", 0.4033, 0.9133, 0.4781], ["O", 0.0253, 0.6942, 0.5533], ["Ga", 0.895, 0.82, 0.7346], ["O", 0.8259, 0.3768, 0.8157], ["O", 0.5738, 0.9748, 0.5433], ["O", 0.2968, 0.3955, 0.816], ["O", 0.1449, 0.6302, 0.4761], ["O", 0.4143, 0.1202, 0.7794], ["O", 0.8692, 0.5815, 0.854], ["O", 0.4876, 0.5078, 0.5106], ["O", 0.3273, 0.9653, 0.8447], ["Sc", 0.9583, 0.8595, 0.558], ["O", 0.5662, 0.7546, 0.5357], ["Ga", 0.5725, 0.5997, 0.5428], ["O", 0.3796, 0.3261, 0.9744], ["Sc", 0.3952, 0.0289, 0.6236], ["O", 0.475, 0.252, 0.5487], ["Sc", 0.069, 0.3549, 0.5487], ["O", 0.6947, 0.3157, 0.8972], ["O", 0.2287, 0.6724, 0.61], ["Sc", 0.2206, 0.6501, 0.6735], ["O", 0.3038, 0.5012, 0.6703], ["O", 0.2093, 0.7361, 0.7251], ["Sc", 0.6619, 0.1275, 0.9112], ["O", 0.6523, 0.8611, 0.6236], ["O", 0.9374, 0.9144, 0.493], ["O", 0.2974, 0.5654, 0.9269], ["O", 0.774, 0.4479, 0.6734], ["O", 0.5479, 0.1136, 0.609], ["O", 0.0987, 0.9449, 0.5649], ["O", 0.3804, 0.4101, 0.594], ["Sc", 0.4313, 0.875, 0.5382], ["Sc", 0.2706, 0.4389, 0.8787], ["O", 0.8306, 0.9138, 0.8529], ["O", 0.5739, 0.4203, 0.8133], ["O", 0.9941, 0.3361, 0.6888], ["Ga", 0.7421, 0.3556, 0.5675], ["Sc", 0.5191, 0.748, 0.6328], ["Sc", 0.1275, 0.804, 0.7738], ["Sc", 0.8971, 0.1456, 0.5804], ["Sc", 0.8825, 0.5941, 0.5488], ["Sc", 0.4817, 0.5992, 0.8978], ["O", 0.8582, 0.0164, 0.6807], ["O", 0.2728, 0.7662, 0.5296], ["O", 0.3131, 0.0065, 0.5655], ["O", 0.3602, 0.375, 0.4678], ["Sc", 0.1518, 0.9086, 0.8646], ["O", 0.0886, 0.1182, 0.699], ["Sc", 0.3902, 0.7783, 0.8237], ["O", 0.1712, 0.1535, 0.7934], ["Sc", 0.7157, 0.5393, 0.81], ["Sc", 0.8967, 0.3636, 0.7495], ["O", 0.2174, 0.7689, 0.8254]]}, "structure_after_r2scan": {"lattice_angstrom": [[11.771, 0.0, 0.0], [0.0, 11.771, 0.0], [0.0, 0.0, 31.97]], "sites_fractional": [["Al", 0.0125, 0.9974, 0.4613], ["In", 0.2241, 0.233, 0.4586], ["Al", 0.0254, 0.5312, 0.4659], ["In", 0.2561, 0.7687, 0.4622], ["Al", 0.4891, 0.002, 0.4536], ["In", 0.712, 0.2173, 0.4621], ["Al", 0.4506, 0.4702, 0.4585], ["In", 0.8013, 0.7973, 0.4665], ["As", 0.0991, 0.3777, 0.4172], ["As", 0.3739, 0.1288, 0.4108], ["As", 0.1132, 0.8717, 0.4126], ["As", 0.3843, 0.6324, 0.4162], ["As", 0.6083, 0.3751, 0.4182], ["As", 0.883, 0.1271, 0.4195], ["As", 0.6255, 0.8708, 0.4187], ["As", 0.8875, 0.6329, 0.4194], ["Al", 0.9943, 0.2515, 0.3697], ["In", 0.2466, 0.9967, 0.3672], ["Al", 0.9996, 0.7475, 0.3684], ["In", 0.247, 0.4991, 0.3713], ["Al", 0.4974, 0.2506, 0.3685], ["In", 0.7511, 0.0003, 0.3696], ["Al", 0.5048, 0.7491, 0.3699], ["In", 0.7499, 0.5018, 0.3719], ["As", 0.1142, 0.125, 0.3222], ["As", 0.3858, 0.375, 0.3222], ["As", 0.1142, 0.625, 0.3222], ["As", 0.3858, 0.875, 0.3222], ["As", 0.6142, 0.125, 0.3222], ["As", 0.8858, 0.375, 0.3222], ["As", 0.6142, 0.625, 0.3222], ["As", 0.8858, 0.875, 0.3222], ["Al", 0.0, 0.0, 0.2761], ["In", 0.25, 0.25, 0.2761], ["Al", 0.0, 0.5, 0.2761], ["In", 0.25, 0.75, 0.2761], ["Al", 0.5, 0.0, 0.2761], ["In", 0.75, 0.25, 0.2761], ["Al", 0.5, 0.5, 0.2761], ["In", 0.75, 0.75, 0.2761], ["As", 0.1142, 0.375, 0.2301], ["As", 0.3858, 0.125, 0.2301], ["As", 0.1142, 0.875, 0.2301], ["As", 0.3858, 0.625, 0.2301], ["As", 0.6142, 0.375, 0.2301], ["As", 0.8858, 0.125, 0.2301], ["As", 0.6142, 0.875, 0.2301], ["As", 0.8858, 0.625, 0.2301], ["Al", 0.0, 0.25, 0.1841], ["In", 0.25, 0.0, 0.1841], ["Al", 0.0, 0.75, 0.1841], ["In", 0.25, 0.5, 0.1841], ["Al", 0.5, 0.25, 0.1841], ["In", 0.75, 0.0, 0.1841], ["Al", 0.5, 0.75, 0.1841], ["In", 0.75, 0.5, 0.1841], ["As", 0.1142, 0.125, 0.1381], ["As", 0.3858, 0.375, 0.1381], ["As", 0.1142, 0.625, 0.1381], ["As", 0.3858, 0.875, 0.1381], ["As", 0.6142, 0.125, 0.1381], ["As", 0.8858, 0.375, 0.1381], ["As", 0.6142, 0.625, 0.1381], ["As", 0.8858, 0.875, 0.1381], ["Al", 0.0058, 0.9946, 0.0901], ["In", 0.2534, 0.2491, 0.0919], ["Al", 0.0011, 0.4987, 0.0909], ["In", 0.2502, 0.75, 0.0886], ["Al", 0.5024, 0.9957, 0.0909], ["In", 0.7504, 0.2498, 0.0907], ["Al", 0.4989, 0.4986, 0.0909], ["In", 0.7509, 0.7494, 0.0926], ["As", 0.1322, 0.3887, 0.0446], ["As", 0.3838, 0.1176, 0.0462], ["As", 0.1157, 0.8696, 0.0384], ["As", 0.3904, 0.6228, 0.0425], ["As", 0.609, 0.3724, 0.0425], ["As", 0.8939, 0.1273, 0.0456], ["As", 0.6182, 0.8698, 0.0437], ["As", 0.8757, 0.6162, 0.0454], ["Al", 0.0311, 0.2447, 0.0046], ["In", 0.2344, 0.0258, 0.9941], ["Al", 0.9828, 0.7358, 0.9961], ["In", 0.2879, 0.4824, 0.9895], ["Al", 0.4795, 0.2537, 0.999], ["In", 0.7806, 0.9738, 0.0036], ["Al", 0.5087, 0.7418, 0.994], ["In", 0.7052, 0.5341, 0.9985], ["O", 0.187, 0.9007, 0.6547], ["O", 0.997, 0.8928, 0.7219], ["O", 0.016, 0.0501, 0.8877], ["Sc", 0.2072, 0.8449, 0.5928], ["O", 0.2014, 0.2647, 0.5268], ["Sc", 0.8939, 0.1724, 0.679], ["O", 0.7738, 0.1369, 0.8643], ["Sc", 0.6832, 0.0247, 0.6423], ["O", 0.4275, 0.8382, 0.9675], ["Ga", 0.7374, 0.603, 0.9026], ["Sc", 0.4716, 0.122, 0.7251], ["O", 0.5469, 0.9867, 0.8891], ["O", 0.749, 0.758, 0.9057], ["Ga", 0.5587, 0.1384, 0.5362], ["O", 0.8001, 0.9848, 0.5778], ["Sc", 0.2959, 0.866, 0.7101], ["O", 0.9325, 0.7386, 0.7818], ["O", 0.4152, 0.4124, 0.8906], ["O", 0.3845, 0.8525, 0.6045], ["O", 0.5825, 0.6261, 0.675], ["O", 0.959, 0.4801, 0.5124], ["O", 0.5287, 0.183, 0.9547], ["O", 0.9515, 0.8292, 0.6262], ["Sc", 0.938, 0.4368, 0.6418], ["O", 0.3959, 0.9983, 0.6925], ["O", 0.7562, 0.0134, 0.9405], ["O", 0.7635, 0.1878, 0.6332], ["O", 0.1056, 0.1435, 0.9748], ["O", 0.8686, 0.3617, 0.5853], ["Sc", 0.3721, 0.2162, 0.9203], ["Sc", 0.8636, 0.752, 0.8385], ["O", 0.0288, 0.5823, 0.6585], ["O", 0.8064, 0.5174, 0.943], ["Sc", 0.4422, 0.2669, 0.614], ["O", 0.9921, 0.123, 0.6277], ["Sc", 0.4527, 0.6351, 0.7216], ["Sc", 0.9677, 0.4721, 0.9334], ["O", 0.0896, 0.3685, 0.6148], ["O", 0.6915, 0.7252, 0.822], ["O", 0.6189, 0.1067, 0.6931], ["O", 0.3694, 0.7297, 0.6778], ["O", 0.6014, 0.623, 0.7581], ["Sc", 0.3797, 0.9055, 0.9158], ["Sc", 0.0382, 0.0401, 0.7568], ["O", 0.7986, 0.5121, 0.7603], ["Sc", 0.2202, 0.4886, 0.6094], ["O", 0.483, 0.1949, 0.8678], ["O", 0.4204, 0.7703, 0.7597], ["O", 0.3131, 0.06, 0.9354], ["O", 0.7881, 0.7541, 0.5341], ["O", 0.8325, 0.7058, 0.6955], ["O", 0.2067, 0.2797, 0.9011], ["Sc", 0.1371, 0.2318, 0.6611], ["Sc", 0.1682, 0.3092, 0.7749], ["O", 0.5746, 0.1093, 0.4779], ["Sc", 0.6581, 0.2804, 0.6729], ["Ga", 0.1491, 0.6444, 0.5379], ["O", 0.4573, 0.7656, 0.8822], ["Sc", 0.7334, 0.0643, 0.7418], ["Ga", 0.3468, 0.3896, 0.7014], ["Sc", 0.8973, 0.0432, 0.8372], ["O", 0.6108, 0.5535, 0.8755], ["O", 0.5899, 0.0844, 0.7743], ["O", 0.7039, 0.224, 0.5355], ["Sc", 0.0602, 0.2028, 0.9163], ["O", 0.4705, 0.2951, 0.6862], ["O", 0.7717, 0.2416, 0.7214], ["O", 0.5835, 0.6354, 0.9661], ["O", 0.0781, 0.5167, 0.8815], ["Sc", 0.603, 0.7962, 0.7749], ["O", 0.6928, 0.5122, 0.5522], ["Sc", 0.6553, 0.5287, 0.6248], ["Ga", 0.255, 0.0475, 0.7966], ["O", 0.7311, 0.8831, 0.7488], ["Sc", 0.4914, 0.0588, 0.8253], ["Sc", 0.3398, 0.374, 0.5326], ["O", 0.3931, 0.4858, 0.7449], ["O", 0.2828, 0.1808, 0.6338], ["O", 0.9967, 0.1911, 0.5449], ["Sc", 0.8627, 0.8877, 0.9171], ["Sc", 0.6669, 0.8679, 0.5628], ["O", 0.1842, 0.4895, 0.5472], ["Sc", 0.6186, 0.8389, 0.8695], ["O", 0.018, 0.3838, 0.7838], ["O", 0.5238, 0.8859, 0.8176], ["O", 0.9962, 0.7908, 0.8848], ["Ga", 0.4008, 0.4714, 0.8025], ["O", 0.8288, 0.5925, 0.6133], ["Sc", 0.149, 0.0923, 0.5435], ["Sc", 0.019, 0.9595, 0.6607], ["O", 0.3823, 0.6004, 0.8354], ["O", 0.1268, 0.0734, 0.4821], ["O", 0.6107, 0.3589, 0.6131], ["Sc", 0.1334, 0.6806, 0.9085], ["Sc", 0.7207, 0.5847, 0.7128], ["O", 0.5207, 0.6061, 0.599], ["Ga", 0.9175, 0.6906, 0.6466], ["Sc", 0.9552, 0.4552, 0.8365], ["Ga", 0.7934, 0.289, 0.8655], ["O", 0.0367, 0.6364, 0.9584], ["O", 0.8964, 0.8449, 0.9768], ["O", 0.2044, 0.944, 0.7571], ["O", 0.9897, 0.3248, 0.9609], ["Ga", 0.541, 0.3463, 0.8655], ["O", 0.2239, 0.2991, 0.7148], ["O", 0.0323, 0.9393, 0.8119], ["O", 0.883, 0.0922, 0.7757], ["O", 0.2185, 0.828, 0.9114], ["O", 0.941, 0.3356, 0.8829], ["O", 0.3906, 0.9116, 0.4776], ["O", 0.0032, 0.6939, 0.554], ["Ga", 0.8668, 0.8143, 0.7355], ["O", 0.8009, 0.373, 0.8171], ["O", 0.5515, 0.9849, 0.5457], ["O", 0.2676, 0.3931, 0.816], ["O", 0.1307, 0.6288, 0.4793], ["O", 0.3799, 0.1248, 0.78], ["O", 0.8416, 0.579, 0.855], ["O", 0.4676, 0.5085, 0.5113], ["O", 0.3062, 0.9669, 0.8431], ["Sc", 0.9357, 0.8608, 0.5586], ["O", 0.544, 0.7594, 0.5375], ["Ga", 0.5509, 0.6036, 0.5429], ["O", 0.3664, 0.3263, 0.9743], ["Sc", 0.368, 0.0264, 0.6273], ["O", 0.4543, 0.2457, 0.5494], ["Sc", 0.0479, 0.3523, 0.549], ["O", 0.6665, 0.3125, 0.8971], ["O", 0.2037, 0.6688, 0.6074], ["Sc", 0.192, 0.6548, 0.6724], ["O", 0.2761, 0.5047, 0.6711], ["O", 0.1826, 0.7302, 0.7266], ["Sc", 0.6398, 0.1204, 0.9113], ["O", 0.6264, 0.862, 0.6236], ["O", 0.9233, 0.912, 0.4925], ["O", 0.277, 0.5629, 0.9255], ["O", 0.7408, 0.4461, 0.6745], ["O", 0.5161, 0.1087, 0.6188], ["O", 0.0759, 0.9452, 0.5674], ["O", 0.3543, 0.4021, 0.5955], ["Sc", 0.4088, 0.882, 0.5391], ["Sc", 0.2431, 0.4327, 0.879], ["O", 0.8039, 0.9109, 0.8542], ["O", 0.5464, 0.4157, 0.8129], ["O", 0.9643, 0.3324, 0.6889], ["Ga", 0.7158, 0.3554, 0.5677], ["Sc", 0.4939, 0.747, 0.6327], ["Sc", 0.0995, 0.7983, 0.775], ["Sc", 0.8718, 0.1467, 0.5821], ["Sc", 0.8603, 0.5953, 0.549], ["Sc", 0.4516, 0.5939, 0.8954], ["O", 0.8254, 0.0147, 0.683], ["O", 0.2536, 0.7687, 0.5308], ["O", 0.2902, 0.0051, 0.5662], ["O", 0.3489, 0.3683, 0.4689], ["Sc", 0.125, 0.9087, 0.8659], ["O", 0.0575, 0.1132, 0.7003], ["Sc", 0.3643, 0.7781, 0.8234], ["O", 0.1373, 0.1521, 0.7934], ["Sc", 0.6857, 0.5387, 0.811], ["Sc", 0.8653, 0.361, 0.7523], ["O", 0.1913, 0.7668, 0.8269]]}, "definitions": "The barrier for holes is the channel's valence edge less the insulator's, and that for electrons is the insulator's conduction edge less the channel's. By our own rule, the glass's valence edge passes over one filled level for every 20 anions, which in oxides usually puts it 0.2 to 0.7 eV under the highest, and with nitrogen can put it further. Its conduction edge passes over up to as many empty levels that are spread over fewer than ten atoms.", "run_times": ["r²SCAN and HSE06 on the channel's crystal in our DFT code (8 atoms): 322 s on 16 vCPUs (Intel Xeon).", "melt, quench and vibrations of the glass with PET-MAD, 6 runs (110 atoms): 1,062 to 2,281 s each on 4 vCPUs (AMD EPYC, Intel Xeon).", "r²SCAN relaxation of the glass in our DFT code, 6 runs (110 atoms): 134 to 514 s each on 16 vCPUs (AMD EPYC, Intel Xeon).", "levels of the glass in our DFT code, once with HSE06 and twice with dielectric-dependent PBE0, 6 runs (110 atoms): 284 to 524 s each on 16 vCPUs (AMD EPYC, Intel Xeon).", "melt and quench of the insulator on the channel with PET-MAD, 10 runs (250 atoms): 617 to 1,292 s each on 16 vCPUs (AMD EPYC, Intel Xeon).", "r²SCAN relaxation of the stack in our DFT code, 10 runs (250 atoms): 325 to 581 s each on 16 vCPUs (AMD EPYC, Intel Xeon)."]}